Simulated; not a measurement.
{"formula": "Mg2WMoN4", "space_group": "P-6m2", "property": "effective masses", "method": {"name": "r²SCAN without spin–orbit coupling or phonons, as the bare bands' conductivity masses, averaged over each edge's carriers at 300 K", "program": "The DFT code and BoltzTraP2 26.3.1", "known_error": "In our tests against HSE06 with spin–orbit coupling, r²SCAN's mean masses were 8% off for the electrons of 12 semiconductors and 13% off for the holes of nine, which were mostly too light."}, "notes": ["A carrier's mass is the harmonic mean over directions.", "The distance to the next band is the least at one k-point, among the states within 0.1 eV of the edge.", "Values are capped at 50 mₑ. A heavier mass is only rough, and the interpolation's noise can make it far too light."], "values": {"electron_mass_mₑ": 0.64, "electron_masses_by_direction_mₑ": {"in the ab plane": 0.43, "along c": "over 50"}, "electron_density_of_states_mass_mₑ": 2.3, "effective_density_of_conduction_states_at_300_K_per_cm3": 8.5e+19, "conduction_bottom_at": "K", "distance_to_the_next_conduction_band_eV": 0.63, "hole_mass_mₑ": 0.42, "hole_masses_by_direction_mₑ": {"in the ab plane": 0.32, "along c": 1.2}, "hole_density_of_states_mass_mₑ": 0.48, "effective_density_of_valence_states_at_300_K_per_cm3": 8.3e+18, "valence_top_at": "Γ", "distance_to_the_next_valence_band_eV": 0.76}, "structure": {"cell": {"a": 2.909, "c": 10.546}, "sites": [["Mg", "2g", 0, 0, 0.2505], ["W", "1c", "1/3", "2/3", 0], ["Mo", "1f", "2/3", "1/3", 0.5], ["N", "2h", "1/3", "2/3", 0.3777], ["N", "2i", "2/3", "1/3", 0.1231]], "relaxed_in": "r²SCAN", "starting_structure": "a calculated one from the Open Quantum Materials Database"}, "ground_state": {"method": "r²SCAN", "program": "dft", "energy_above_hull_meV_per_atom": 0, "magnetic_order": "none"}, "notes_on_the_results": {"notes": ["Electrons, whose edge lies at K: 0.43 mₑ in the ab plane and over 100000 along c, with a harmonic mean of 0.64. Their density-of-states mass, with all bands and valleys, is 2.25 mₑ. At the edge's own wavevector, the next band lies 0.63 eV higher. Among the states within 0.1 eV of the edge, that vertical distance is no smaller.", "The remaining notes are on the crystal's structure and ground state.", "At its size, the gap in r²SCAN is typically 20 to 40% too narrow, by our tests, and can be under half the real one."]}, "run_times": {"this_property": ["r²SCAN single point with band energies, 7 runs (8 atoms, 363 k-points): from 6 s (bands at 1 k-point) to 16 s (bands at 320 k-points) on 4 vCPUs (AMD EPYC), summing to 82 s.", "BoltzTraP2, band interpolation and Boltzmann transport (8 atoms, 2 bands, 279 irreducible k-points): 38 s on 4 vCPUs (AMD EPYC).", "Together these used 8.0 vCPU-minutes."]}}